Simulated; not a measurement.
{"formula": "MgHgZn2Se4", "space_group": "I-42m", "property": "point defect", "of": {"defect": "Mg on Zn's site"}, "method": {"name": "HSE06 supercell at one k-point, with the atoms held where r²SCAN+rVV10 left them after a search in PBEsol, and corrected for its size", "program": "VASP 6.6.1, with our DFT code for the band gap and the permittivities, and pydefect 0.10.1 for the correction"}, "notes": ["Charges from +2 to −2 were calculated, in a supercell of 48 atoms whose images lie 10.9 Å apart. There, at one mean-value k-point, away from Γ, VASP relaxed 15 defect structures with PBEsol, and then, with r²SCAN+rVV10, the best at each charge that the defect held. A relaxation stops, often at its first step in the second functional, once it is predicted to gain under 4 meV more in the first or 8 meV in the second, and that gain is counted. One that runs out of steps may have up to 50 meV left. The size correction (after Kumagai and Oba) uses a static permittivity of 10.7 to 10.8 by axis.", "An electron that might trap itself beside it wasn't sought. Only the nearest neighbours are listed, so longer bonds may be left out.", "The remaining notes are on the crystal's structure and ground state.", "The gap in r²SCAN+rVV10 is typically 20 to 30% too narrow, by our tests.", "With spin–orbit coupling a gap in r²SCAN+rVV10 is usually too narrow, so it needn't be nearer the real one than the gap without."], "structure": {"cell": {"a": 5.789, "c": 11.845}, "sites": [["Mg", "2a", 0, 0, 0], ["Hg", "2b", 0, 0, 0.5], ["Zn", "4d", 0, 0.5, 0.25], ["Se", "8i", 0.2421, 0.2421, 0.1352]], "relaxed_in": "r²SCAN+rVV10", "starting_structure": "a calculated one from the Alexandria database"}, "values": {"host_band_gap_eV": 1.98, "stable_charges": [0], "transition_levels": []}, "ground_state": {"method": "r²SCAN+rVV10", "program": "our DFT code", "energy_above_hull_meV_per_atom": 29, "magnetic_order": "none"}, "notes_on_the_results": {"notes": ["VASP then ran HSE06 on one of the defect's structures and on the perfect cell, with the atoms held. Those are the states that were stable in r²SCAN or might become so, and the hybrid hasn't tested any other charge. The valence-band top is the perfect cell's highest level, moved by r²SCAN's step from its k-point to the true top, and the gap of 2.0 eV is HSE06's by our DFT code. These values leave out spin–orbit coupling, which narrows the ground state's gap by 0.11 eV.", "The defect is neutral at every Fermi level, with no level found in the gap. No positive state was found to be stable in the gap. No negative state was found to be stable in the gap.", "Counting from the valence-band top, the study from r²SCAN+rVV10's energies, in the same gap, has no level in the gap.", "At a charge of 0, it has 4 Se at 2.56 Å, where Zn had 4 Se at 2.46 Å."], "on_the_method": {"known_error": "This sort of defect wasn't checked systematically, but donors' levels deeper than 0.1 eV were 0.3 eV from measured ones on average, and anion vacancies' 0.5 eV."}}, "run_times": {"this_property": ["Our DFT code, r²SCAN single point, 2 runs (8 atoms): 5 s (75 k-points) and 17 s (200 k-points) on 4 vCPUs (AMD EPYC).", "Our DFT code, r²SCAN single point with band energies, 2 runs (8 atoms, 75 k-points): 11 s (bands at 3 k-points) and 13 s (bands at 49 k-points) on 4 vCPUs (AMD EPYC).", "Our DFT code, HSE06 single point (8 atoms, 75 k-points): 39 s on 16 vCPUs (AMD EPYC).", "Our DFT code, r²SCAN single point with band energies (8 atoms, 5×5×5 k-mesh, bands at 4 k-points): 11 s on 4 vCPUs (AMD EPYC).", "Our DFT code, r²SCAN DFPT Γ-point phonons, permittivity and Born charges with their ground state (8 atoms, 147 k-points, further k-points of its own for the field's response): 54 s on 16 vCPUs (AMD EPYC).", "pydefect, finite-size charge corrections, 14 runs: 2 to 4 s each on 4 vCPUs (AMD EPYC), summing to 40 s.", "Its runs, timed or not, include those on the perfect crystal, and the semilocal search for the defect's structures."]}}